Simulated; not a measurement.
{"formula": "Na4Er3YSe8", "space_group": "R-3m", "property": "relaxed structure and formation energy", "method": {"name": "r²SCAN+rVV10", "program": "our DFT code"}, "notes": ["A learned potential took the relaxation's first steps, and DFT finished it. No distortion of lower symmetry was looked for, except any that an order of spins or orbitals brings, so the crystal may be unstable against one.", "The hull is built from a list of measured and predicted phases of these elements, in the same method. Most of those were relaxed by a learned potential and then loosely by DFT, which in a few left the potential's cell as it was.", "A label such as Na1 counts that element's sites, in the structure's order.", "The formation energy is relative to bcc Na, hcp Er (taken without spin, though weak 5d moments would lower that metal by about 20 meV per atom in r²SCAN with 4f frozen), hcp Y (ferromagnetic in r²SCAN+rVV10, unlike the real metal; the moments lower that metal by about 40 meV per Y atom) and trigonal Se.", "Our list of phases has no other structure of this formula, so none was compared.", "Er is calculated as trivalent, with its 4f electrons held in the core, so their moment and levels are left out. Its PAW file is pslibrary's, regenerated with an added f projector that was set by agreement with VASP.", "Holding 4f in the core leaves false steps in formation energy from one lanthanide to the next. The energy above the hull mostly cancels these steps. A frozen 4f shell overstates the lanthanides' contraction. In our r²SCAN tests against measured cells, insulators' volumes were typically 2% too large with Pr or Nd and 1 to 2% too small with Dy to Tm, against 0.5% too large with Y, La or Lu.", "The gap in r²SCAN+rVV10 is usually too narrow, but the 4f levels that are left out, above all Pr's and Tb's, can really lie inside a wide gap, and make the real one narrower still."], "caution": "Some of these results are doubtful; see the notes after them.", "structure": {"cell": {"a": 8.155, "c": 20.59}, "sites": [["Na", "3a", 0, 0, 0], ["Na", "9e", 0.5, 0, 0], ["Er", "9d", 0.5, 0, 0.5], ["Y", "3b", 0, 0, 0.5], ["Se", "6c", 0, 0, 0.2434], ["Se", "18h", 0.1655, 0.8345, 0.0894]], "relaxed_in": "r²SCAN+rVV10", "before_relaxation": {"source": "a calculated one from the Alexandria database", "space_group": "R-3m", "cell": {"a": 8.243, "c": 21.015}, "sites": [["Na", "3a", 0, 0, 0], ["Na", "9e", 0.5, 0, 0], ["Er", "9d", 0.5, 0, 0.5], ["Y", "3b", 0, 0, 0.5], ["Se", "6c", 0, 0, 0.2425], ["Se", "18h", 0.1656, 0.8344, 0.0905]]}}, "values": {"formation_energy_eV_per_atom": -1.992, "energy_above_hull_meV_per_atom": 0, "band_gap_eV": 2.21, "density_g_per_cm3": 5.52, "volume_Å3_per_atom": 24.71, "magnetic_order_without_4f_moments": "none", "dimensions_of_bonding": 3, "is_polar": false, "nearest_neighbours_Å": {"Er–Se": 2.83, "Y–Se": 2.86, "Na–Se": 2.98}, "neighbours": {"Na1": "6 Se at 2.98 Å [NaSe₆ octahedron, angles 86 to 94°]", "Na2": "6 Se (2 at 2.99 and 4 at 3.00 Å) [NaSe₆ octahedron, angles 86 to 94°]", "Er": "6 Se (4 at 2.83 and 2 at 2.84 Å) [ErSe₆ octahedron]", "Y": "6 Se at 2.86 Å [YSe₆ octahedron]", "Se1": "3 Er at 2.84 Å and 3 Na at 2.99 Å", "Se2": "2 Er at 2.83 Å, 1 Y at 2.86 Å and 3 Na (1 at 2.98 and 2 at 3.00 Å)"}, "lowest_mixture_of_other_formulas": [{"formula": "NaErSe2", "space_group": "R-3m", "share_of_atoms": 0.75, "formation_energy_eV_per_atom": -1.991, "structure_is_from": "the Materials Project"}, {"formula": "NaYSe2", "space_group": "R-3m", "share_of_atoms": 0.25, "formation_energy_eV_per_atom": -1.995, "structure_is_from": "the Materials Project"}], "energy_above_that_mixture_meV_per_atom": 0}, "notes_on_the_results": {"notes": ["Through its 6 Se, Na1 shares edges with 6 Na and 6 Er, and corners with 6 Y. Through its 6 Se, Na2 shares edges with 6 Na, 4 Er and 2 Y, and corners with 6 Er. Through its 6 Se, Er shares edges with 6 Na, 4 Er and 2 Y, and corners with 6 Na. Through its 6 Se, Y shares edges with 6 Na and 6 Er, and corners with 6 Na.", "No moments survive from a start with parallel spins.", "Whether the band gap is direct is left open, since the calculated cell is nearly 4 copies of a smaller one, whose bands it folds together."], "on_the_method": {"known_error": "On compounds with a large volume per atom in our tests, it missed measured formation enthalpies by 0.06 eV per atom and volumes by 1.7% on average. Its competing phases and elements may have used any of our builds. Put on one zero, their energies agreed within 0.13 meV per atom in nine of ten, but about one magnetic run in fifty ended in another state."}}, "run_times": {"relaxation_and_ground_state": ["The learned potential PET-OMat, first guess at the structure, which DFT may not use (16 atoms): 8 s on 4 vCPUs (AMD EPYC).", "Our DFT code, r²SCAN+rVV10 single point, 2 runs (16 atoms): 22 s (3×3×3 k-mesh, spin-polarised) and 22 s (100 k-points) on 4 vCPUs (Intel Xeon).", "Our DFT code, r²SCAN+rVV10 relaxation (16 atoms, 3×3×3 k-mesh, 5 steps): 12 s on 16 vCPUs (Intel Xeon).", "Our DFT code, r²SCAN+rVV10 single point with band energies (16 atoms, 3×3×3 k-mesh, bands at 35 k-points): 13 s on 16 vCPUs (Intel Xeon).", "Our DFT code, r²SCAN+rVV10 single point with band energies (16 atoms, 3×3×3 k-mesh, bands at 3 k-points): 13 s on 4 vCPUs (Intel Xeon).", "Together these used 11 vCPU-minutes."]}}